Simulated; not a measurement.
{"formula": "Rb4Mg3MnF12", "space_group": "Im-3m", "property": "relaxed structure and formation energy", "method": {"name": "r²SCAN+U (U = 1.7 eV on Mn)", "program": "dft", "known_error": "On oxides and halides with a U in our tests, it missed measured formation enthalpies by 0.03 eV per atom and volumes by 1% on average. Its competing phases and elements may have used any of our builds. Put on one zero, their energies agreed within 0.13 meV per atom in nine of ten, but about one magnetic run in fifty ended in another state."}, "notes": ["A learned potential took the relaxation's first steps, and DFT finished it. No distortion of lower symmetry was looked for, except any that an order of spins or orbitals brings, so the crystal may be unstable against one.", "The hull is built from a list of measured and predicted phases of these elements, in the same method. Most of those were relaxed by a learned potential and then loosely by DFT, which in a few left the potential's cell as it was.", "The energies of the metals with a U, and of O₂, F₂ and Cl₂, each have a shift that is fitted to measured formation enthalpies.", "In our tests on fluorides of Cr and Co, the method favoured the metal's higher valence by about 0.2 eV per metal atom, which bears on the energy above the hull.", "A label such as F1 counts that element's sites, in the structure's order.", "The formation energy is relative to bcc Rb, hcp Mg, Mn's fitted energy and F₂'s fitted energy.", "Our list of phases has no other structure of this formula, so none was compared.", "In our tests on five chlorides and bromides, the gap in r²SCAN with a U was up to 1.5 eV too narrow. We have tested no fluoride, whose gap may be several eV too narrow.", "r²SCAN+U can choose the wrong magnetic order, or give one to a crystal that really has none."], "caution": "Some of these results are doubtful; see the notes after them.", "values": {"formation_energy_eV_per_atom": -3.425, "energy_above_hull_meV_per_atom": 2, "band_gap_eV": 5.31, "density_g_per_cm3": 4.19, "volume_Å3_per_atom": 13.83, "magnetic_order": "ferromagnetic", "kind_of_order_is_decided_in_this_method": false, "net_moment_μB_per_formula_unit": 5.0, "dimensions_of_bonding": 3, "is_polar": false, "nearest_neighbours_Å": {"Mg–F": 1.98, "Mn–F": 2.12, "Rb–F": 2.9}, "neighbours": {"Rb": "12 F at 2.90 Å [RbF₁₂ cuboctahedron]", "Mg": "6 F (2 at 1.98 and 4 at 2.05 Å) [MgF₆ octahedron]", "Mn": "6 F at 2.12 Å [MnF₆ octahedron]", "F1": "2 Mg at 2.05 Å (180° apart) and 4 Rb at 2.90 Å", "F2": "1 Mg at 1.98 Å, 1 Mn at 2.12 Å and 4 Rb at 2.90 Å"}, "shortest_distances_of_other_pairs_Å": {"Rb–Mg": 3.55, "Rb–Mn": 3.55}, "lowest_mixture_of_other_formulas": [{"formula": "RbMgF3", "space_group": "Pm-3m", "share_of_atoms": 0.5, "formation_energy_eV_per_atom": -3.554, "structure_is_from": "the Materials Project"}, {"formula": "Rb2MgMnF6", "space_group": "Fm-3m", "share_of_atoms": 0.5, "formation_energy_eV_per_atom": -3.301, "structure_is_from": "Alexandria"}], "energy_above_that_mixture_meV_per_atom": 2}, "structure": {"cell": {"a": 8.209}, "sites": [["Rb", "8c", 0.25, 0.25, 0.25], ["Mg", "6b", 0, 0.5, 0.5], ["Mn", "2a", 0, 0, 0], ["F", "12d", 0.25, 0, 0.5], ["F", "12e", 0.2586, 0, 0]], "relaxed_in": "r²SCAN+U (U = 1.7 eV on Mn)", "before_relaxation": {"source": "a calculated one from the Alexandria database", "space_group": "Im-3m", "cell": {"a": 8.341}, "sites": [["Rb", "8c", 0.25, 0.25, 0.25], ["Mg", "6b", 0, 0.5, 0.5], ["Mn", "2a", 0, 0, 0], ["F", "12d", 0.25, 0, 0.5], ["F", "12e", 0.2583, 0, 0]]}}, "notes_on_the_results": {"notes": ["Through its 6 F, Mg shares corners with 4 Mg (Mg–F–Mg 180°) and 2 Mn. Through its 6 F, Mn shares corners with 6 Mg. That count leaves out Rb.", "The relaxed crystal is itself among the listed phases, one from Alexandria.", "The magnetic order is undecided, since the lowest states are too close to rank with confidence. The spins lie 7.1 Å or more apart and hardly couple, so they would be paramagnetic at all but the lowest temperatures.", "The gap depends on the order: in r²SCAN+U and on the same k-points, another state, with opposed spins and no net moment, has a gap that is 0.16 eV wider.", "Occupations of the d shells' natural orbitals, out of 1 for each spin, with U = 1.7 eV on Mn: Mn, majority 1.00 × 5 and minority 0.07 × 2, 0.03 × 3.", "Whether the band gap is direct is left open, since the calculated cell is nearly 4 copies of a smaller one, whose bands it folds together."]}, "run_times": {"relaxation_and_ground_state": ["The learned potential PET-OMat, first guess at the structure, which DFT may not use (20 atoms): 13 s on 4 vCPUs (AMD EPYC).", "r²SCAN+U single point, 5 runs (spin-polarised): from 13 s (20 atoms, 32 k-points) to 42 s (40 atoms, 16 k-points, light settings) on 4 vCPUs (Intel Xeon), summing to 2.3 min.", "r²SCAN+U single point (40 atoms, 108 k-points, spin-polarised): 28 s on 16 vCPUs (Intel Xeon).", "r²SCAN+U relaxation (20 atoms, 32 k-points, spin-polarised, 5 steps): 28 s on 4 vCPUs (Intel Xeon).", "r²SCAN+U single point with band energies, 2 runs (20 atoms, 6×6×6 k-mesh, spin-polarised): 7 s (bands at 20 k-points) and 9 s (bands at 12 k-points) on 16 vCPUs.", "Together these used 24 vCPU-minutes."]}}